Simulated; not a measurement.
{"formula": "Eu2O2(SO4)", "space_group": "C2/c", "property": "band gap", "method": {"name": "HSE06, without phonons or spin–orbit coupling", "program": "dft", "known_error": "We have no test on trivalent europium, whose empty 4f level may set the gap, and in our tests on three chalcogenides of divalent europium, whose gaps start from 4f levels, HSE06 was 1 to 1.5 eV narrower than the measured gap."}, "notes": ["HSE06 with spin–orbit coupling isn't set up here for magnets.", "Spin–orbit coupling, which is left out, splits a partly filled f shell, and may change this gap markedly.", "Coordinates of k are in the reciprocal axes of the conventional cell.", "The remaining notes are on the crystal's structure and ground state.", "r²SCAN can make the volume of a compound of divalent Eu 5% too small. It also binds trivalent Eu too weakly, by about 0.6 eV for each Eu atom beyond its usual error, in our test against measurement.", "r²SCAN can choose the wrong magnetic order in a metal."], "caution": "The crystal's structure or ground state is in some doubt; see the notes after the results.", "structure": {"cell": {"a": 13.846, "b": 4.181, "c": 8.109, "beta": 107.41}, "sites": [["Eu", "8f", 0.1682, 0.0098, 0.0835], ["S", "4e", 0, 0.4477, 0.25], ["O", "8f", 0.0008, 0.2378, 0.3984], ["O", "8f", 0.0921, 0.3543, 0.7955], ["O", "8f", 0.2459, 0.4813, 0.6229]], "relaxed_in": "r²SCAN", "starting_structure": "a measured one from the Crystallography Open Database"}, "values": {"band_gap_eV": 2.9, "gap_type": "direct", "valence_top_at": "zone-boundary point k = (1, 0, 0)", "conduction_bottom_at": "zone-boundary point k = (1, 0, 0)", "least_direct_gap_eV": 2.9, "band_gap_with_spin_orbit_eV": null}, "ground_state": {"method": "r²SCAN", "program": "dft", "energy_above_hull_meV_per_atom": 0, "band_gap_eV": 0.0, "magnetic_order": "ferromagnetic", "kind_of_order_is_decided_in_this_method": false}, "notes_on_the_results": {"notes": ["Both edges belong to the majority spin.", "The structure was relaxed as a metal's, since r²SCAN leaves it no gap.", "The remaining notes are on the crystal's structure and ground state.", "Its Eu has a moment of about 6 μB, which marks it as trivalent, or nearly so. The real trivalent ion has no moment in its ground state, since its orbital moment, which is left out here, cancels its spin. r²SCAN also puts its one empty majority-spin 4f level at or just above the Fermi level, which closes any real gap or makes it far too narrow.", "The magnetic order is undecided, since the lowest states are too close to rank with confidence.", "r²SCAN puts europium's filled 4f states too high, which often closes a gap, and then makes its magnetic order unreliable. In that functional the crystal's electrons nearly fill whole bands, so the real one may well be a semiconductor."]}, "run_times": {"this_property": ["HSE06 single point with band energies (18 atoms, 80 k-points, bands at 4 k-points, spin-polarised): 2.5 min on 16 vCPUs (AMD EPYC)."]}}